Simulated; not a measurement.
{"formula": "Rb2Ba2US6", "space_group": "C2/m", "property": "effective masses", "method": {"name": "r²SCAN+rVV10 without spin–orbit coupling or phonons, as the bare bands' conductivity masses, averaged over each edge's carriers at 300 K", "program": "The DFT code and BoltzTraP2 26.3.1"}, "notes": ["A carrier's mass is the harmonic mean over directions.", "The distance to the next band is the least at one k-point, among the states within 0.1 eV of the edge.", "A density-of-states mass gives the effective density of states at 300 K, and can lie under the conductivity mass where a band isn't parabolic.", "Values are capped at 50 mₑ. A heavier mass is only rough, and the interpolation's noise can make it far too light.", "In reality an actinide's 5f bands are much changed by spin–orbit coupling and by correlation, which are left out, so the figures for any edge that is made of them are only a rough guide.", "Coordinates of k are in the reciprocal axes of the conventional cell.", "The remaining notes are on the crystal's structure and ground state.", "The gap in r²SCAN+rVV10 is typically 20 to 30% too narrow, by our tests.", "With spin–orbit coupling a gap in r²SCAN+rVV10 is usually too narrow, so it needn't be nearer the real one than the gap without."], "caution": "Some of these results are doubtful; see the notes after them.", "values": {"electron_mass_mₑ": "over 50", "electron_masses_by_direction_mₑ": {"along b": "over 50", "at 3° from a": "over 50", "at 3° from the normal to the ab plane": "over 50"}, "electron_density_of_states_mass_mₑ": 29, "effective_density_of_conduction_states_at_300_K_per_cm3": 4e+21, "conduction_bottom_at": "zone-boundary point k = (0, 1, 0.5)", "distance_to_the_next_conduction_band_eV": 0.33, "hole_mass_mₑ": 2.1, "hole_masses_by_direction_mₑ": {"along b": 1.3, "at 5° from the normal to the bc plane": 2.1, "at 5° from c": 5.7}, "hole_density_of_states_mass_mₑ": 3.8, "effective_density_of_valence_states_at_300_K_per_cm3": 1.8e+20, "valence_top_at": "zone-boundary point k = (0.5, 0.5, −0.5)", "distance_to_the_next_valence_band_eV": 0.17}, "structure": {"cell": {"a": 7.744, "b": 12.823, "c": 7.937, "beta": 109.13}, "sites": [["Rb", "4g", 0, 0.1782, 0], ["Ba", "4h", 0, 0.3381, 0.5], ["U", "2c", 0, 0, 0.5], ["S", "4i", 0.2019, 0, 0.3009], ["S", "8j", 0.2059, 0.1425, 0.6954]], "relaxed_in": "r²SCAN+rVV10", "starting_structure": "a calculated one from the Alexandria database"}, "ground_state": {"method": "r²SCAN+rVV10", "program": "dft", "energy_above_hull_meV_per_atom": 66, "magnetic_order": "none"}, "notes_on_the_results": {"notes": ["The conduction band comes within 0.02 eV of its bottom at the zone-boundary point k = (0.5, 0.5, −0.5) too.", "Electrons, whose edge lies at the zone-boundary point k = (0, 1, 0.5): 320 mₑ along b, 480 at 3° from a and 2900 at 3° from the normal to the ab plane, with a harmonic mean of 540. Their band comes within 0.02 eV of that edge at the zone-boundary point k = (0.5, 0.5, −0.5), where the gap counts as direct. Their density-of-states mass, with all bands and valleys, is 29.3 mₑ. At the edge's own wavevector, the next band lies 0.38 eV higher. Among the states within 0.1 eV of the edge, that vertical distance falls to about 0.33 eV.", "With spin–orbit coupling the conduction bottom is at Γ, so the electrons' masses may differ from these.", "The gap of these bands, 1.23 eV, is well under HSE06's with spin–orbit coupling, 2.17, so their edges may be other states than the real ones, or have other shapes."], "on_the_method": {"known_error": "We have no test on bands as narrow as its electrons', whose masses depend strongly on the functional, and whose real carriers often hop as small polarons."}}, "run_times": {"this_property": ["r²SCAN+rVV10 single point with band energies, 5 runs (11 atoms, 3×3×3 k-mesh): from 7 s (bands at 52 k-points) to 33 s (bands at 320 k-points) on 16 vCPUs (Intel Xeon), summing to 1.8 min.", "BoltzTraP2, band interpolation and Boltzmann transport (11 atoms, 7 bands, 558 irreducible k-points): 6 s on 4 vCPUs (AMD EPYC).", "Together these used 29 vCPU-minutes."]}}